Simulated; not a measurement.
{"material": "Ag(001) on NaF(001) (rock salt structure)", "family": "metal films on oxides and halides", "design": {"metal": "Ag(001)", "substrate": "NaF(001)"}, "interface": "Ag(001) on NaF(001) (rock salt structure)", "metal_structure": "fcc", "model": "A clean film on a clean face, at 0 K. It is strained to a common cell with at least six of its atoms to a layer, and never to a smaller one or a multiple of that, even where the two lattices match, so it usually meets the face at many different sites. The work of adhesion is the work to part them, or twice the metal's surface energy if that is less. The contact angle follows from it by the Young–Dupré equation.", "method": "r²SCAN+rVV10 with PAW at 450 eV, in the DFT code. The learned potential PET-MAD searched for the face's reconstruction and the film's placing, and DFT relaxed the lowest that it found, with the ceramic's lower half held and the film's outer layers rigid. There is no dipole correction. Each material's crystal and surface energy, and an insulator's band edges, were calculated once beforehand, and aren't among this design's timed runs.", "check_against_measurements": {"summary": "The work of adhesion was compared with published wetting, mostly read at second hand (Harding 1970, Ogino 1973, Li 1992, Gladkikh 2015, and others). Nearly all is of liquid drops, whose works were divided by 0.78, the median ratio of the liquids' measured tensions to the calculated surface energies. On 46 pairs, changes were 0.73 J/m² off, against 0.84 for predicting none, but changes of substrate alone were no better than predicting none, and Fe, Co and Ni on silica came out about 1 J/m² too low. So the least change is supported only for a change of metal. A single contact angle, fitted to all pairs, does better, at 0.60. Pairs that reacted in the laboratory were left out, though some are allowed here, such as Ti on MgO. The angle was not scored, and the height and the barrier are unchecked. Three pairs that were found later, on Y₂O₃ and BaTiO₃, were missed by 0.4 to 0.6 J/m², and leave those figures nearly as they are. Only 16 of the listed crystals were compared, so the rest are unchecked, as are films of Sb, Bi and compounds.", "properties": {"work of adhesion": {"bar": "missed, with an error in a change of 0.73 J/m² where at most 0.45 was allowed, and 73% of signs right where 80% were needed", "least_change_taken_as_resolved": "0.8 J/m²"}}, "failed": {"a work of adhesion's change between two substrates": "an error in a change of 0.68 J/m², against a bar of 0.45 and 0.60 for predicting no change"}}, "work_of_adhesion_J_per_m2": 0.35, "work_to_part_J_per_m2": 0.35, "work_to_part_before_sides_relax_J_per_m2": 0.36, "work_to_part_by_PET_MAD_J_per_m2": 0.19, "given_back_as_sides_relax_J_per_m2": {"film": 0.0, "ceramic": 0.0}, "contact_angle_degrees": 137, "metal_surface_energy_J_per_m2": 1.29, "ceramic_surface_energy_mean_of_both_faces_J_per_m2": 0.44, "first_layer_above_highest_ceramic_atom_angstrom": 2.98, "first_layer_to_nearest_ceramic_atom": {"Ag–F": {"least_angstrom": 2.9, "mean_angstrom": 3.29, "film_atoms": 13, "film_atoms_near_the_least": 6, "near_means_within_angstrom": 0.35}, "Ag–Na": {"least_angstrom": 3.12, "mean_angstrom": 3.3, "film_atoms": 13, "film_atoms_near_the_least": 12, "near_means_within_angstrom": 0.35}}, "in_the_top_angstrom_of_a_cell_of_the_bare_face": "1 F and 1 Na", "area_angstrom2": 104.5, "film_principal_strains": [-0.0164, -0.0164], "angle_as_laid_between_film_shortest_in_plane_bond_and_face_shortest_repeat_degrees": 37.9, "k_mesh": [3, 3, 1], "electron_barrier_with_HSE06_edges_eV": 4.03, "ceramic_HSE06_gap_on_its_mesh_eV": 8.73, "barrier_range_over_the_middle_atoms_eV": 0.15, "barrier_definition": "The bulk's HSE06 conduction edge, lined up on the electrostatic potential at the slab's middle atoms, less the slab's r²SCAN+rVV10 Fermi level. The range is the span of those atoms' line-ups. That span is between single sites of a thin, relaxed slab, and isn't the mean's error. In 173 test designs the innermost atoms alone moved the mean by at most about 0.25 eV.", "bulk_HSE06_and_r2SCAN_edges_seconds_on_16_CPUs": 4, "structure_relaxed_by_PET_MAD": {"cell_angstrom": [[3.232, 9.696, 0.0], [-9.696, 3.232, 0.0], [0.0, 0.0, 27.199]], "elements": ["F", "F", "F", "F", "F", "F", "F", "F", "F", "F", "Na", "Na", "Na", "Na", "Na", "Na", "Na", "Na", "Na", "Na", "F", "F", "F", "F", "F", "F", "F", "F", "F", "F", "Na", "Na", "Na", "Na", "Na", "Na", "Na", "Na", "Na", "Na", "F", "F", "F", "F", "F", "F", "F", "F", "F", "F", "Na", "Na", "Na", "Na", "Na", "Na", "Na", "Na", "Na", "Na", "F", "F", "F", "F", "F", "F", "F", "F", "F", "F", "Na", "Na", "Na", "Na", "Na", "Na", "Na", "Na", "Na", "Na", "Ag", "Ag", "Ag", "Ag", "Ag", "Ag", "Ag", "Ag", "Ag", "Ag", "Ag", "Ag", "Ag", "Ag", "Ag", "Ag", "Ag", "Ag", "Ag", "Ag", "Ag", "Ag", "Ag", "Ag", "Ag", "Ag", "Ag", "Ag", "Ag", "Ag", "Ag", "Ag", "Ag", "Ag", "Ag", "Ag", "Ag", "Ag", "Ag", "Ag", "Ag", "Ag", "Ag", "Ag", "Ag", "Ag", "Ag", "Ag", "Ag", "Ag", "Ag", "Ag"], "positions_angstrom": [[-4.846, 4.845, 5.5], [-4.846, 8.077, 5.5], [-4.846, 11.308, 5.5], [-1.614, 4.845, 5.5], [-1.614, 8.077, 5.5], [-1.614, 11.308, 5.5], [-8.078, 4.845, 5.5], [-8.078, 8.077, 5.5], [1.618, 8.077, 5.5], [-1.614, 1.613, 5.5], [-6.463, 3.228, 5.533], [-6.463, 6.46, 5.533], [-6.463, 9.692, 5.533], [-3.231, 3.228, 5.533], [-3.231, 6.46, 5.533], [-3.231, 9.692, 5.533], [-6.463, 12.924, 5.533], [0.001, 3.228, 5.533], [0.001, 6.46, 5.533], [0.001, 9.692, 5.533], [-6.464, 3.232, 7.819], [-6.464, 6.464, 7.819], [-6.464, 9.696, 7.819], [-3.232, 3.232, 7.819], [-3.232, 6.464, 7.819], [-3.232, 9.696, 7.819], [0.0, 0.0, 7.819], [-0.0, 3.232, 7.819], [-0.0, 6.464, 7.819], [-0.0, 9.696, 7.819], [-4.848, 4.848, 7.819], [-4.848, 8.08, 7.819], [-4.848, 11.312, 7.819], [-1.616, 4.848, 7.819], [-1.616, 8.08, 7.819], [-4.848, 1.616, 7.819], [-8.08, 4.848, 7.819], [1.616, 4.848, 7.819], [1.616, 8.08, 7.819], [-1.616, 1.616, 7.819], [-4.846, 4.853, 10.137], [-4.843, 8.084, 10.152], [-4.844, 11.309, 10.148], [-1.616, 4.854, 10.136], [-1.619, 8.084, 10.148], [-4.85, 1.613, 10.146], [-8.076, 4.847, 10.136], [1.622, 4.851, 10.136], [1.617, 8.082, 10.137], [-1.617, 1.616, 10.137], [-6.463, 3.236, 10.113], [-6.469, 6.464, 10.113], [-6.467, 9.7, 10.116], [-3.228, 3.233, 10.111], [-3.232, 6.461, 10.116], [-3.231, 9.698, 10.122], [0.0, 0.006, 10.114], [-0.001, 3.232, 10.116], [0.001, 6.462, 10.111], [0.004, 9.698, 10.116], [-6.451, 3.244, 12.469], [-6.477, 6.466, 12.467], [-6.47, 9.714, 12.489], [-3.219, 3.238, 12.446], [-3.238, 6.456, 12.497], [-3.224, 9.7, 12.532], [0.002, 0.018, 12.457], [0.004, 3.234, 12.444], [0.007, 6.454, 12.451], [0.015, 9.693, 12.483], [-4.846, 4.85, 12.404], [-4.85, 8.077, 12.414], [-4.852, 11.32, 12.415], [-1.606, 4.851, 12.412], [-1.606, 8.079, 12.41], [-4.843, 1.629, 12.413], [-8.08, 4.847, 12.416], [1.62, 4.848, 12.408], [1.616, 8.085, 12.405], [-1.617, 1.626, 12.42], [-6.08, 18.249, 15.434], [-8.819, 12.528, 15.41], [-11.032, 10.774, 15.5], [-8.308, 16.49, 15.448], [-10.53, 14.768, 15.485], [-12.782, 13.018, 15.348], [-15.02, 11.273, 15.504], [-10.037, 18.751, 15.381], [-12.296, 16.975, 15.423], [-14.527, 15.264, 15.488], [-7.046, 10.267, 15.391], [-14.009, 19.238, 15.416], [-6.562, 14.253, 15.434], [-7.318, 8.295, 17.53], [-6.825, 12.264, 17.516], [-9.035, 10.534, 17.523], [-6.309, 16.25, 17.511], [-8.545, 14.505, 17.539], [-10.798, 12.771, 17.525], [-13.026, 11.032, 17.528], [-8.06, 18.479, 17.535], [-10.298, 16.761, 17.52], [-12.53, 14.996, 17.526], [-14.763, 13.268, 17.528], [-12.028, 18.971, 17.519], [-14.271, 17.252, 17.535], [-6.064, 18.238, 19.661], [-8.798, 12.52, 19.661], [-11.036, 10.78, 19.661], [-8.301, 16.498, 19.661], [-10.539, 14.758, 19.661], [-12.776, 13.017, 19.661], [-15.014, 11.277, 19.661], [-10.041, 18.735, 19.661], [-12.279, 16.995, 19.661], [-14.516, 15.255, 19.661], [-7.058, 10.282, 19.661], [-14.019, 19.232, 19.661], [-6.561, 14.26, 19.661], [-7.307, 8.294, 21.699], [-6.809, 12.271, 21.699], [-9.047, 10.531, 21.699], [-6.312, 16.249, 21.699], [-8.55, 14.509, 21.699], [-10.787, 12.769, 21.699], [-13.025, 11.028, 21.699], [-8.052, 18.487, 21.699], [-10.29, 16.746, 21.699], [-12.528, 15.006, 21.699], [-14.765, 13.266, 21.699], [-12.03, 18.984, 21.699], [-14.268, 17.244, 21.699]]}, "structure_relaxed_by_DFT": {"cell_angstrom": [[3.232, 9.696, 0.0], [-9.696, 3.232, 0.0], [0.0, 0.0, 27.199]], "elements": ["F", "F", "F", "F", "F", "F", "F", "F", "F", "F", "Na", "Na", "Na", "Na", "Na", "Na", "Na", "Na", "Na", "Na", "F", "F", "F", "F", "F", "F", "F", "F", "F", "F", "Na", "Na", "Na", "Na", "Na", "Na", "Na", "Na", "Na", "Na", "F", "F", "F", "F", "F", "F", "F", "F", "F", "F", "Na", "Na", "Na", "Na", "Na", "Na", "Na", "Na", "Na", "Na", "F", "F", "F", "F", "F", "F", "F", "F", "F", "F", "Na", "Na", "Na", "Na", "Na", "Na", "Na", "Na", "Na", "Na", "Ag", "Ag", "Ag", "Ag", "Ag", "Ag", "Ag", "Ag", "Ag", "Ag", "Ag", "Ag", "Ag", "Ag", "Ag", "Ag", "Ag", "Ag", "Ag", "Ag", "Ag", "Ag", "Ag", "Ag", "Ag", "Ag", "Ag", "Ag", "Ag", "Ag", "Ag", "Ag", "Ag", "Ag", "Ag", "Ag", "Ag", "Ag", "Ag", "Ag", "Ag", "Ag", "Ag", "Ag", "Ag", "Ag", "Ag", "Ag", "Ag", "Ag", "Ag", "Ag"], "positions_angstrom": [[-4.846, 4.845, 5.5], [-4.846, 8.077, 5.5], [-4.846, 11.308, 5.5], [-1.614, 4.845, 5.5], [-1.614, 8.077, 5.5], [-1.614, 11.308, 5.5], [-8.078, 4.845, 5.5], [-8.078, 8.077, 5.5], [1.618, 8.077, 5.5], [-1.614, 1.613, 5.5], [-6.463, 3.228, 5.533], [-6.463, 6.46, 5.533], [-6.463, 9.692, 5.533], [-3.231, 3.228, 5.533], [-3.231, 6.46, 5.533], [-3.231, 9.692, 5.533], [-6.463, 12.924, 5.533], [0.001, 3.228, 5.533], [0.001, 6.46, 5.533], [0.001, 9.692, 5.533], [-6.464, 3.232, 7.819], [-6.464, 6.464, 7.819], [-6.464, 9.696, 7.819], [-3.232, 3.232, 7.819], [-3.232, 6.464, 7.819], [-3.232, 9.696, 7.819], [0.0, 0.0, 7.819], [0.0, 3.232, 7.819], [0.0, 6.464, 7.819], [0.0, 9.696, 7.819], [-4.848, 4.848, 7.819], [-4.848, 8.08, 7.819], [-4.848, 11.312, 7.819], [-1.616, 4.848, 7.819], [-1.616, 8.08, 7.819], [-4.848, 1.616, 7.819], [-8.08, 4.848, 7.819], [1.616, 4.848, 7.819], [1.616, 8.08, 7.819], [-1.616, 1.616, 7.819], [-4.846, 4.85, 10.113], [-4.844, 8.084, 10.12], [-4.845, 11.308, 10.118], [-1.616, 4.852, 10.113], [-1.619, 8.084, 10.119], [-4.851, 1.614, 10.117], [-8.077, 4.847, 10.111], [1.62, 4.85, 10.113], [1.616, 8.08, 10.113], [-1.617, 1.617, 10.111], [-6.464, 3.236, 10.118], [-6.466, 6.463, 10.118], [-6.467, 9.697, 10.12], [-3.228, 3.233, 10.117], [-3.231, 6.461, 10.12], [-3.231, 9.698, 10.124], [-0.0, 0.004, 10.118], [0.0, 3.232, 10.118], [0.001, 6.462, 10.117], [0.004, 9.698, 10.119], [-6.461, 3.238, 12.407], [-6.468, 6.464, 12.404], [-6.467, 9.703, 12.416], [-3.226, 3.234, 12.401], [-3.233, 6.461, 12.417], [-3.228, 9.699, 12.455], [0.001, 0.008, 12.398], [0.001, 3.233, 12.391], [0.002, 6.461, 12.405], [0.006, 9.697, 12.405], [-4.845, 4.849, 12.399], [-4.846, 8.077, 12.397], [-4.854, 11.313, 12.401], [-1.608, 4.854, 12.408], [-1.61, 8.084, 12.397], [-4.848, 1.625, 12.399], [-8.08, 4.844, 12.41], [1.622, 4.846, 12.407], [1.614, 8.082, 12.4], [-1.619, 1.622, 12.412], [-6.076, 18.243, 15.429], [-8.809, 12.523, 15.415], [-11.032, 10.774, 15.476], [-8.308, 16.489, 15.434], [-10.536, 14.76, 15.464], [-12.784, 13.012, 15.348], [-15.023, 11.272, 15.483], [-10.038, 18.744, 15.394], [-12.289, 16.985, 15.425], [-14.52, 15.261, 15.47], [-7.051, 10.272, 15.404], [-14.016, 19.236, 15.419], [-6.56, 14.254, 15.426], [-7.317, 8.293, 17.5], [-6.818, 12.266, 17.494], [-9.04, 10.533, 17.496], [-6.314, 16.248, 17.491], [-8.548, 14.504, 17.501], [-10.798, 12.769, 17.494], [-13.026, 11.032, 17.495], [-8.06, 18.48, 17.5], [-10.295, 16.753, 17.494], [-12.529, 14.996, 17.496], [-14.762, 13.266, 17.496], [-12.028, 18.974, 17.496], [-14.27, 17.25, 17.501], [-6.066, 18.237, 19.607], [-8.801, 12.519, 19.607], [-11.039, 10.779, 19.607], [-8.304, 16.497, 19.607], [-10.541, 14.756, 19.607], [-12.779, 13.016, 19.607], [-15.016, 11.276, 19.607], [-10.044, 18.734, 19.607], [-12.282, 16.994, 19.607], [-14.519, 15.254, 19.607], [-7.061, 10.282, 19.607], [-14.022, 19.232, 19.607], [-6.564, 14.259, 19.607], [-7.309, 8.293, 21.645], [-6.812, 12.27, 21.645], [-9.05, 10.53, 21.645], [-6.315, 16.248, 21.645], [-8.552, 14.508, 21.645], [-10.79, 12.768, 21.645], [-13.027, 11.027, 21.645], [-8.055, 18.486, 21.645], [-10.293, 16.745, 21.645], [-12.53, 15.005, 21.645], [-14.768, 13.265, 21.645], [-12.033, 18.983, 21.645], [-14.27, 17.243, 21.645]]}, "run_times": ["search of a film's placings with PET-MAD (132 atoms): 67 s on 16 vCPUs (AMD EPYC).", "r²SCAN+rVV10 relaxation of a slab, 5 runs (52 to 132 atoms): 39 to 225 s each on 16 vCPUs (AMD EPYC, Intel Xeon).", "r²SCAN+rVV10 levels of a slab (132 atoms): 175 s on 16 vCPUs (Intel Xeon)."]}